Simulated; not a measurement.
{"material": "amorphous SiO₂/largely crystalline HfO₂ with an oxide layer of 75% Sn and 25% Nd", "family": "dipole layers between amorphous silica and largely crystalline hafnia", "design": {"dopant": "Sn", "codopant": "Nd", "share": 25}, "added_cations_1e14_per_cm2": {"Nd": 1.81, "Sn": 5.44}, "method": "Learned potentials made this structure. NEP89 quenched the two films, and PET-MAD relaxed them, and then, with every mass set to 25 u, melted the middle of the stack at 5000 K, held it at 3200 K for 4.5 ps, cooled it to 1400 K in 9 ps and then to 100 K, and relaxed it. r²SCAN in our DFT code at 500 eV (PAW, Γ point, dipole correction) then relaxed it for up to 12 steps, towards 0.12 eV/Å. Atoms tagged 0 stayed where the potentials put them, and those tagged 2 moved as one body. The undoped stacks' and crystalline oxides' values were calculated beforehand in our DFT code, with the same PAW files. A threshold shift is the vacuum step of a blank, which is the same stack with a layer of HfO₂, less this stack's. The learned potential is poor for open 4f shells, so it melted La in place of Nd, and only the DFT relaxation tells the two apart. There Nd is trivalent, with its 4f electrons held in the core, so their levels are left out of the gap.", "check_against_measurements": "This method missed its check: for six elements, differences between mean shifts were 0.32 V off, where 0.25 was allowed and predicting no change gives 0.44. That supports a large change's direction, and not its size. The other quantities are unchecked. No measured shift was compared for Nd. No measured shift was compared for Sn.", "limits": "There is no silicon channel, gate metal or fixed charge, and the layer was put at the interface by hand. The potentials have no explicit long-range electrostatics. PET-MAD's energies favour large dipoles more than r²SCAN's do, so it probably exaggerates differences between layers. The slab's free faces can set its gap. The melt's height is fixed by an assumed volume for each oxide, which the added thickness mostly repeats.", "note": "This is one small glass. Its step scatters from glass to glass by 0.6 to 1.2 V, depending on the layer, so only the mean of many is a prediction. A state's shares are as our DFT code divides it among the atoms, and another division would give other shares.", "caution": "Some of these results are doubtful; see the notes after them.", "zero_of_the_shifts": "The blank only adds HfO₂ to HfO₂, which should shift nothing, yet its vacuum step lies 0.26 ± 0.05 V from that of the stack with no layer, for an unknown cause. So the zero of these shifts is unsure by about that much, and those from the blank were mostly more negative than the measured ones. This layer's mean shift is negative from the blank and positive from the stack with no layer, so the calculation doesn't show which way it moves a threshold.", "threshold_shift_of_all_cells_V": {"mean": -0.174, "standard_error": 0.07, "cells": 122, "mean_from_the_stack_with_no_layer": 0.072}, "r2SCAN": {"vacuum_step_hafnia_less_silica_eV": -0.533, "slab_gap_eV": 2.345, "highest_filled_state_shares": {"O": 0.95, "Si": 0.0, "Hf": 0.05, "Sn": 0.0, "Nd": 0.0}, "lowest_empty_state_shares": {"O": 0.56, "Si": 0.05, "Hf": 0.0, "Sn": 0.38, "Nd": 0.01}, "threshold_shift_V": -0.832, "largest_force_left_eV_per_angstrom": 0.09, "dopants": {"Nd": {"effective_coordination_number": 5.12, "oxygen_bond_angstrom": 2.362, "share_of_its_oxygens_on_Si": 0.55, "share_of_its_oxygens_on_Hf": 0.36}, "Sn": {"effective_coordination_number": 4.85, "oxygen_bond_angstrom": 2.021, "share_of_its_oxygens_on_Si": 0.56, "share_of_its_oxygens_on_Hf": 0.36}}, "Si_O_Si_bridges": 38, "oxygens_on_one_Si": 20, "O_O_bonds": 0}, "structure_from_the_learned_potentials": {"cell_angstrom": [10.5, 10.5, 30.0], "elements": "O O O O O Si Si O Si Si Si Si O O O O O O Si O O O Si O Si Si O Si Si O O O O O O Si O O O O Si O O O O Si Si Si O O O Si Si Si O O O O O O O Si O O O Si O O Si Si O O Hf O O O Hf Hf O O O O Hf O O Hf O O Hf O Hf O O O Hf O O O O O Hf Hf O O O O O O O Hf O O O O O O O Hf Hf Hf Hf O O O O O Hf O O Hf Hf O O Hf Hf O O Hf Hf O Hf Hf O O Sn O O O O O Sn O Nd Sn O O O O Sn O Nd O O O Sn Sn O", "tags": "00011101110100101100001110110011101000110001010010101100001001111000111112211211212111211122221112222112222221121112112221112222221211211211122111111111111111111111111", "positions_angstrom": [[0.65, 7.372, 8.939], [7.923, 1.244, 9.168], [8.606, 9.774, 6.155], [4.601, 4.153, 10.355], [3.397, 9.369, 10.158], [7.337, 7.36, 10.268], [7.054, 9.508, 6.597], [7.361, 6.612, 11.713], [8.22, 2.794, 9.542], [7.696, 6.957, 13.287], [3.577, 5.791, 7.53], [8.315, 9.765, 14.195], [9.646, 9.429, 8.462], [1.666, 3.479, 5.603], [5.96, 8.261, 10.33], [0.365, 2.667, 7.701], [2.019, 3.49, 10.433], [6.077, 2.06, 17.031], [6.63, 6.561, 7.333], [2.725, 1.775, 7.224], [2.504, 6.864, 6.93], [7.392, 6.573, 8.777], [5.679, 3.552, 11.403], [1.977, 0.728, 11.542], [7.24, 3.096, 16.387], [6.426, 0.661, 8.905], [5.559, 0.359, 10.228], [10.217, 5.378, 14.527], [10.016, 9.482, 6.894], [9.395, 3.806, 5.83], [9.896, 3.916, 15.236], [2.561, 7.192, 13.848], [4.72, 9.568, 12.392], [0.58, 0.2, 6.711], [9.61, 2.857, 10.389], [1.262, 1.297, 7.714], [8.175, 3.65, 8.143], [7.003, 2.709, 5.904], [8.817, 8.042, 10.358], [8.966, 0.564, 13.439], [0.353, 3.848, 6.554], [1.536, 0.612, 9.143], [5.041, 6.431, 7.621], [6.092, 4.583, 12.59], [3.737, 4.37, 6.784], [2.412, 5.684, 13.244], [5.783, 1.675, 6.213], [3.136, 2.977, 6.219], [9.02, 9.786, 15.691], [4.432, 2.27, 5.486], [4.974, 1.258, 19.126], [7.929, 3.869, 6.556], [3.078, 4.707, 10.38], [1.974, 10.116, 10.339], [6.676, 9.743, 8.17], [6.801, 7.912, 6.428], [5.627, 1.62, 7.847], [6.175, 0.134, 5.771], [5.12, 10.282, 16.43], [0.434, 5.36, 7.171], [0.163, 8.031, 6.478], [10.172, 8.463, 9.633], [0.702, 9.178, 10.668], [4.891, 2.431, 12.366], [6.362, 7.118, 14.231], [0.928, 6.899, 7.384], [2.892, 5.455, 8.961], [7.207, 5.324, 6.446], [4.944, 9.447, 10.809], [4.712, 1.33, 16.457], [6.991, 3.197, 10.528], [5.11, 9.006, 18.902], [7.574, 10.253, 16.906], [1.536, 0.132, 22.501], [10.281, 8.238, 24.511], [6.75, 8.241, 16.962], [8.619, 5.351, 20.439], [3.284, 1.549, 22.985], [3.288, 6.532, 20.744], [8.188, 1.887, 15.813], [6.785, 0.179, 24.456], [7.839, 3.698, 17.759], [10.282, 6.798, 22.988], [3.292, 9.188, 20.728], [6.77, 9.865, 14.744], [8.612, 0.008, 20.29], [5.032, 7.912, 22.698], [6.923, 9.281, 20.559], [5.041, 10.303, 20.455], [3.694, 7.674, 16.515], [5.033, 9.385, 24.086], [8.544, 5.384, 22.502], [3.283, 0.18, 24.458], [8.53, 7.91, 22.7], [3.215, 2.617, 19.212], [3.148, 1.314, 20.836], [1.492, 6.839, 18.861], [6.779, 8.238, 24.514], [5.033, 2.663, 22.694], [6.784, 5.428, 24.457], [5.033, 4.135, 24.085], [1.5, 5.254, 20.277], [10.124, 4.131, 20.004], [10.286, 5.429, 24.461], [3.283, 5.43, 24.459], [3.284, 8.24, 24.512], [8.544, 0.132, 22.502], [1.535, 5.382, 22.502], [10.285, 0.178, 24.459], [3.418, 7.854, 19.111], [4.57, 1.981, 14.957], [8.534, 2.661, 22.699], [5.097, 6.532, 18.876], [10.398, 9.245, 20.081], [10.312, 6.505, 20.909], [1.532, 7.91, 22.701], [8.475, 8.423, 13.317], [5.452, 8.33, 15.551], [3.282, 6.8, 22.987], [6.781, 6.799, 22.988], [1.534, 9.385, 24.087], [0.396, 6.354, 15.649], [2.33, 9.808, 15.222], [10.243, 1.145, 20.874], [5.038, 0.136, 22.501], [10.285, 2.988, 24.509], [8.534, 9.384, 24.087], [6.782, 2.989, 24.51], [1.536, 2.661, 22.698], [1.536, 4.134, 24.086], [1.551, 10.48, 20.362], [3.286, 2.988, 24.511], [8.642, 6.623, 18.807], [5.012, 5.154, 20.35], [6.782, 1.551, 22.986], [2.373, 9.568, 18.556], [6.887, 1.327, 20.86], [8.537, 4.134, 24.086], [6.783, 7.814, 19.116], [6.803, 6.587, 20.82], [6.604, 2.52, 19.192], [10.285, 1.547, 22.985], [5.034, 5.385, 22.5], [3.218, 4.043, 20.695], [1.719, 0.14, 17.011], [3.311, 4.615, 14.1], [1.814, 4.013, 18.605], [0.785, 2.301, 13.265], [4.923, 3.732, 18.86], [8.115, 1.112, 18.558], [1.866, 7.773, 15.639], [3.281, 1.626, 17.139], [10.312, 3.038, 17.957], [10.239, 7.885, 18.618], [1.345, 1.332, 18.77], [6.519, 4.089, 15.376], [8.811, 5.92, 13.893], [0.834, 5.219, 13.325], [5.074, 3.753, 14.053], [6.935, 4.092, 20.412], [3.447, 0.57, 13.401], [0.472, 1.466, 16.183], [0.585, 8.739, 16.948], [2.849, 5.672, 11.67], [9.856, 1.947, 14.607], [0.741, 2.375, 11.33], [8.456, 9.181, 18.474]]}, "structure_after_r2SCAN": {"cell_angstrom": [10.5, 10.5, 30.0], "elements": "O O O O O Si Si O Si Si Si Si O O O O O O Si O O O Si O Si Si O Si Si O O O O O O Si O O O O Si O O O O Si Si Si O O O Si Si Si O O O O O O O Si O O O Si O O Si Si O O Hf O O O Hf Hf O O O O Hf O O Hf O O Hf O Hf O O O Hf O O O O O Hf Hf O O O O O O O Hf O O O O O O O Hf Hf Hf Hf O O O O O Hf O O Hf Hf O O Hf Hf O O Hf Hf O Hf Hf O O Sn O O O O O Sn O Nd Sn O O O O Sn O Nd O O O Sn Sn O", "tags": "00011101110100101100001110110011101000110001010010101100001001111000111112211211212111211122221112222112222221121112112221112222221211211211122111111111111111111111111", "positions_angstrom": [[0.65, 7.372, 8.939], [7.923, 1.244, 9.168], [8.606, 9.774, 6.155], [4.66, 4.149, 10.214], [3.424, 9.357, 10.142], [7.358, 7.37, 10.257], [7.054, 9.508, 6.597], [7.476, 6.59, 11.672], [8.244, 2.789, 9.535], [7.832, 7.033, 13.213], [3.577, 5.791, 7.53], [8.469, 9.869, 14.003], [9.646, 9.429, 8.462], [1.666, 3.479, 5.603], [5.976, 8.256, 10.378], [0.365, 2.667, 7.701], [2.104, 3.447, 10.403], [6.195, 2.227, 16.853], [6.63, 6.561, 7.333], [2.725, 1.775, 7.224], [2.504, 6.864, 6.93], [7.392, 6.573, 8.777], [5.696, 3.595, 11.325], [2.036, 0.722, 11.521], [7.372, 3.22, 16.189], [6.426, 0.661, 8.905], [5.576, 0.349, 10.232], [10.34, 5.468, 14.47], [10.016, 9.482, 6.894], [9.395, 3.806, 5.83], [10.025, 3.999, 15.164], [2.603, 7.298, 13.696], [4.705, 9.611, 12.406], [0.58, 0.2, 6.711], [9.658, 2.844, 10.343], [1.262, 1.297, 7.714], [8.175, 3.65, 8.143], [7.003, 2.709, 5.904], [8.812, 8.095, 10.333], [9.132, 0.665, 13.249], [0.353, 3.848, 6.554], [1.536, 0.612, 9.143], [5.041, 6.431, 7.621], [6.052, 4.692, 12.466], [3.737, 4.37, 6.784], [2.484, 5.762, 13.177], [5.783, 1.675, 6.213], [3.136, 2.977, 6.219], [9.193, 9.901, 15.49], [4.432, 2.27, 5.486], [5.131, 1.355, 18.893], [7.929, 3.869, 6.556], [3.137, 4.683, 10.343], [2.009, 10.105, 10.331], [6.676, 9.743, 8.17], [6.801, 7.912, 6.428], [5.627, 1.62, 7.847], [6.175, 0.134, 5.771], [5.272, 10.412, 16.25], [0.434, 5.36, 7.171], [0.163, 8.031, 6.478], [10.186, 8.474, 9.635], [0.723, 9.186, 10.661], [4.886, 2.511, 12.289], [6.485, 7.222, 14.113], [0.928, 6.899, 7.384], [2.892, 5.455, 8.961], [7.207, 5.324, 6.446], [4.954, 9.447, 10.833], [4.846, 1.446, 16.327], [7.046, 3.208, 10.535], [5.259, 9.116, 18.692], [7.747, 10.348, 16.712], [1.689, 0.23, 22.281], [10.434, 8.335, 24.291], [6.891, 8.374, 16.764], [8.754, 5.453, 20.225], [3.437, 1.647, 22.765], [3.432, 6.63, 20.52], [8.25, 1.983, 15.564], [6.938, 0.277, 24.236], [8.034, 3.784, 17.544], [10.435, 6.895, 22.768], [3.45, 9.284, 20.531], [6.932, 9.976, 14.561], [8.776, 0.116, 20.082], [5.185, 8.01, 22.478], [7.084, 9.384, 20.335], [5.192, 10.407, 20.236], [3.814, 7.809, 16.348], [5.186, 9.483, 23.866], [8.697, 5.482, 22.282], [3.436, 0.278, 24.238], [8.683, 8.008, 22.48], [3.354, 2.74, 19.009], [3.298, 1.417, 20.605], [1.641, 6.944, 18.633], [6.932, 8.336, 24.294], [5.186, 2.761, 22.474], [6.937, 5.526, 24.237], [5.186, 4.233, 23.865], [1.638, 5.356, 20.058], [10.257, 4.237, 19.787], [10.439, 5.526, 24.241], [3.436, 5.528, 24.239], [3.437, 8.338, 24.292], [8.697, 0.23, 22.282], [1.688, 5.48, 22.282], [10.438, 0.276, 24.239], [3.57, 7.968, 18.904], [4.655, 2.092, 14.828], [8.686, 2.759, 22.479], [5.245, 6.634, 18.663], [10.561, 9.349, 19.888], [10.457, 6.622, 20.667], [1.685, 8.008, 22.481], [8.608, 8.501, 13.158], [5.573, 8.48, 15.377], [3.434, 6.898, 22.767], [6.934, 6.897, 22.768], [1.686, 9.483, 23.867], [0.548, 6.449, 15.562], [2.452, 9.953, 15.058], [10.394, 1.254, 20.659], [5.191, 0.234, 22.281], [10.438, 3.086, 24.289], [8.686, 9.482, 23.867], [6.934, 3.087, 24.29], [1.689, 2.758, 22.478], [1.688, 4.232, 23.866], [1.704, 10.59, 20.168], [3.438, 3.086, 24.291], [8.782, 6.724, 18.582], [5.155, 5.263, 20.138], [6.935, 1.649, 22.766], [2.547, 9.708, 18.371], [7.044, 1.427, 20.633], [8.689, 4.232, 23.866], [6.926, 7.923, 18.908], [6.952, 6.687, 20.595], [6.759, 2.622, 18.986], [10.437, 1.645, 22.765], [5.187, 5.483, 22.28], [3.349, 4.15, 20.484], [1.838, 0.258, 16.851], [3.393, 4.771, 14.112], [1.942, 4.12, 18.386], [0.928, 2.4, 13.184], [5.064, 3.834, 18.668], [8.284, 1.223, 18.336], [1.991, 7.897, 15.499], [3.401, 1.732, 16.977], [10.458, 3.139, 17.78], [10.384, 7.975, 18.451], [1.438, 1.441, 18.567], [6.633, 4.22, 15.198], [8.931, 6.014, 13.858], [0.917, 5.286, 13.24], [5.12, 3.869, 13.974], [7.083, 4.199, 20.189], [3.508, 0.722, 13.323], [0.563, 1.557, 16.044], [0.724, 8.865, 16.792], [2.952, 5.654, 11.622], [9.97, 2.035, 14.481], [0.795, 2.354, 11.255], [8.636, 9.283, 18.272]]}, "notes_on_the_results": {"known_limit": "Where our DFT code holds a lanthanide's 4f shell in the core, it uses pslibrary's PAW files with an added f projector. That projector was set by agreement with VASP, so a repeat in VASP isn't wholly independent. "}, "run_times": ["melt and quench of 2 cells with the learned potential PET-MAD, 64 runs (167 atoms): 2,183 to 5,127 s each on 4 vCPUs (AMD EPYC, Intel Xeon).", "r²SCAN relaxation in our DFT code, 128 runs (167 atoms): 126 to 1,354 s each on 16 vCPUs (AMD EPYC, Intel Xeon).", "HSE06 single point in our DFT code, 3 runs (167 atoms): 932 to 1,155 s each on 16 vCPUs (Intel Xeon)."]}